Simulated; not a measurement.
{"formula": "Sr2PtZn4Ga3", "space_group": "P-4m2", "property": "orbital make-up of the electronic states", "method": {"name": "r²SCAN, with Löwdin's projections of the states", "program": "our DFT code", "known_error": "In our tests on 61 crystals, our DFT code and VASP agreed within 0.05 eV on a centre and 1 point on a share nine times in ten, but another choice of orbitals often changes a share by 10 to 60% of itself, and typically moves a centre by 0.1 eV, or by 0.3 for an early metal's d and 0.7 for a metal's p."}, "notes": ["Our DFT code projects the states on free atoms' orbitals, made orthogonal by Löwdin's method, and our own script averages over energy, so counts and shares are approximate.", "A shell's centre is the mean energy of the middle 80% of its filled states, over all its element's atoms, and its marks are the means around their 10% and 90% points. Its count includes its share of the bonds, so a formally empty shell has one too.", "In our tests against measurement (in arXiv:1505.05245 and arXiv:2007.11150), r²SCAN put the d states of Zn and Cd 1.6 to 3.2 eV too high.", "Energies are from the Fermi level, and states are counted down to −12 eV, or −17 for Zn 3d, Ga 4s and Ga 4p. A shell may have gaps between its marks, so its centre is a mean and needn't be a level. Weight in a distant band can pull a mark far out, and the centre too.", "Densities of states are of both spins, and are converged to about 5%, except beside narrow peaks and in dips. Those at the Fermi level are averaged over about 0.1 eV, so beside a steep edge they take in its tail.", "The rest of the states lies in shells that aren't named, such as most elements' outer s, or in no orbital, as between the atoms. Most metals' empty p shells aren't projected on, so their neighbours' counts and shares take in part of that weight.", "The empty d shell of Sr is projected on for the shares, and not for the counts.", "The d shell of Sr is wide enough to take in part of the neighbours' states, so its weight at the Fermi level can be too high.", "These states are calculated without spin–orbit coupling, which would split Pt 5d."], "values": {"filled_shells": {"Pt 5d": {"electrons_per_atom": 9.3, "centre_eV": -3.04, "lower_mark_eV": -4.8, "upper_mark_eV": -1.6}, "Zn 3d": {"electrons_per_atom": 10.0, "centre_eV": -7.43, "lower_mark_eV": -7.7, "upper_mark_eV": -7.1}, "Ga 4s": {"electrons_per_atom": 1.6, "centre_eV": -6.33, "lower_mark_eV": -8.7, "upper_mark_eV": -2.0}, "Ga 4p": {"electrons_per_atom": 3.2, "centre_eV": -2.36, "lower_mark_eV": -6.1, "upper_mark_eV": -0.4}}, "states_at_the_fermi_level_per_eV_per_atom": 0.35, "mean_states_per_eV_per_atom_in_ranges_from_the_fermi_level": {"−1.5 to 0 eV": 0.45, "−0.3 to 0 eV": 0.35, "0 to 0.3 eV": 0.38, "0 to 1.5 eV": 0.34}, "shares_at_the_fermi_level_percent": {"Ga 4p": 47, "Sr 4d": 24, "Pt 5d": 8, "Ga 4s": 4, "Zn 3d": 2, "the rest": 16}, "states_at_the_fermi_level_per_eV_per_atom_of_its_element": {"Sr 4d": 0.42, "Pt 5d": 0.29, "Zn 3d": 0.013, "Ga 4s": 0.043, "Ga 4p": 0.55}}, "structure": {"cell": {"a": 4.345, "c": 10.57}, "sites": [["Sr", "2g", 0, 0.5, 0.2469], ["Pt", "1a", 0, 0, 0], ["Zn", "1c", 0.5, 0.5, 0.5], ["Zn", "1d", 0, 0, 0.5], ["Zn", "2g", 0, 0.5, 0.8725], ["Ga", "1b", 0.5, 0.5, 0], ["Ga", "2g", 0, 0.5, 0.631]], "relaxed_in": "r²SCAN", "starting_structure": "a calculated one from the Alexandria database"}, "ground_state": {"method": "r²SCAN", "program": "our DFT code", "energy_above_hull_meV_per_atom": 65, "magnetic_order": "none"}, "notes_on_the_results": {"notes": ["Within 1.5 eV of the Fermi level the density of states, per eV and atom and averaged over about 0.1 eV, is highest (0.55) at −1.20 eV. It stays above half of that from −2.18 to +1.38 eV, which reaches beyond those 1.5 eV. Within 1.5 eV of the Fermi level it is lowest (0.27) at +1.40 eV."]}, "run_times": {"this_property": ["Our DFT code, r²SCAN single point with density of states, 2 runs (10 atoms, 256 k-points, 1,575-point k-mesh for the density of states): 30 to 35 s each on 16 vCPUs (AMD EPYC).", "Of these, the runs added for the analysis of the shells (methods run: r²SCAN) used 8.0 vCPU-minutes.", "Of these, the runs added for the analysis of the Fermi level (methods run: r²SCAN) used 9.3 vCPU-minutes.", "A calculation may also rest on runs that weren't added for it."]}}